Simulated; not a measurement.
{"formula": "TiS3", "space_group": "P2_1/m", "property": "point defect", "of": {"defect": "N on S's site", "site": ["S", "2e", 0.6227, 0.25, 0.8254]}, "method": {"name": "r²SCAN+rVV10 supercell at one k-point, searched from several starting structures in PBEsol, corrected for its size, and set against HSE06's band edges", "program": "VASP 6.6.1, with our DFT code for the band edges and the permittivity, and pydefect 0.10.1 for the correction", "known_error": "Twenty-four acceptors' levels were 0.26 eV from measured ones on average, and mostly too deep; formation energies were 0.5 eV off for Schottky and Frenkel pairs, nearly all in halides, and a like calculation of neutral oxygen vacancies was 0.8 eV off."}, "notes": ["N₂ is taken as no richer than at 1000 K and 1 bar, and all else is at 0 K.", "Only the nearest neighbours are listed, so longer bonds may be left out."], "caution": "Some of these results are doubtful; see the notes after them.", "structure": {"cell": {"a": 4.996, "b": 3.403, "c": 8.818, "beta": 97.44}, "sites": [["Ti", "2e", 0.2155, 0.25, 0.3476], ["S", "2e", 0.0293, 0.25, 0.822], ["S", "2e", 0.6227, 0.25, 0.8254], ["S", "2e", 0.7381, 0.25, 0.4498]], "relaxed_in": "r²SCAN+rVV10", "starting_structure": "a measured one from the Crystallography Open Database"}, "values": {"host_band_gap_eV": 1.09, "stable_charges": [0, -1], "transition_levels": [{"charges": "0/-1", "above_valence_band_eV": 0.48, "below_conduction_band_eV": 0.61}], "formation_energy_with_fermi_level_at_valence_band_top_eV": {"0": 2.59, "-1": 3.07}, "formation_energy_with_fermi_level_in_mid_gap_eV": 2.52, "growth_for_these_energies": {"favours_the_defect": "most", "chemical_potentials_from_elements_at_0_K_eV": {"N": -1.03, "S": -0.1}, "in_equilibrium_with": ["N₂ gas at 1000 K and 1 bar", "solid TiS₂ from the Materials Project"]}, "unpaired_electrons": {"0": 1, "-1": 0}, "capture_of_a_carrier": {"charge_before": 0, "captures": "electron", "zero_phonon_line_eV": 0.61, "relaxation_energy_eV": 0.31, "mean_phonon_energy_meV": 42, "huang_rhys_factor": 7.3, "classical_barrier_to_nonradiative_capture_eV": 0.08, "emission_peak_if_radiative_eV": null, "emission_width_at_300_K_eV": null}}, "ground_state": {"method": "r²SCAN+rVV10", "program": "our DFT code", "energy_above_hull_meV_per_atom": 0, "magnetic_order": "none"}, "notes_on_the_results": {"notes": ["Charges from +1 to −1 were calculated, in a supercell of 48 atoms whose images lie 9.6 Å apart. There, at one mean-value k-point, away from Γ, VASP relaxed ten defect structures with PBEsol, and then, with r²SCAN+rVV10, the best at each charge that the defect held. A relaxation stops, often at its first step in the second functional, once it is predicted to gain under 4 meV more in the first or 8 meV in the second, and that gain is counted. One that runs out of steps may have up to 50 meV left. The size correction (after Kumagai and Oba) uses a static permittivity of 7 to 21 by axis, from our DFT code's perturbation theory with r²SCAN. That functional gives this crystal a direct gap of only 0.52 eV, so the permittivity is a rough one, from a coarse k-mesh that avoids the points of high symmetry. Of three sites it is on the one that is lowest at a charge of −1, by 0.01 and 0.78 eV in PBEsol. Its other charges were started only there, and on another site its levels may differ.", "Aligned by the mean electrostatic potential, HSE06's valence-band top lies 0.25 eV below r²SCAN+rVV10's, and its conduction-band bottom 0.35 eV above r²SCAN+rVV10's, whose gap is 0.48 eV with the supercell's settings. Unless it is said below, a deep level stays put while those edges move, so its depth changes by that edge's shift.", "No positive state was found to be stable in the gap (though the crossing (+1/0) lies only 0.04 eV inside the valence band).", "At a charge of −1, it has 1 S at 1.71 Å and 2 Ti at 1.99 Å, where S had 1 S at 2.04 Å, and lies 0.6 Å off the site. At a charge of 0, with one unpaired electron and 67% of the atoms' spin on one N and one S, it has 1 S at 1.64 Å, where S had 1 S at 2.04 Å, and lies 0.7 Å off the site.", "At a charge of 0 the defect can capture an electron from the conduction-band bottom, which frees 0.61 eV. The atoms then move, by 1.7 amu^½ Å in mass-weighted distance, and give 0.31 eV to phonons, so the emission peaks at 0.30 eV. Of that relaxation, 0.04 eV is the correction for the cell's size, mostly for the ions' polarisation beyond it. The motion and its forces are only those within the cell. By the forces that set off that motion, the phonons' mean energy is 42 meV, and so the Huang–Rhys factor is 7.3. That makes the band 0.27 eV wide at half its height in the cold, and 0.33 eV at 300 K. The two states' parabolas cross 0.08 eV up, which is the classical barrier to capture without light. Any error in HSE06's gap passes into these energies. Stiff modes rule the phonons' mean energy, so the Huang–Rhys factor is a lower bound. By these energies so much of what the capture frees goes to phonons that it would hardly give light, so its peak and width are only for information. In our tests in GaN, this method's emission peaks were 0.15 to 0.9 eV too low.", "These numbers aren't settled, and are only for information. With the Fermi level at the valence-band top, the formation energy came out at 2.63 eV at a charge of +1.", "The remaining notes are on the crystal's structure and ground state.", "Learned potentials relaxed some other structures of this formula and put them higher, and DFT didn't calculate them, so one may still be lower.", "In r²SCAN+rVV10, a gap as narrow as this crystal's is often half the real one, or less."]}, "run_times": {"this_property": ["Our DFT code, r²SCAN single point, 2 runs (8 atoms): 4 s (72 k-points) and 7 s (288 k-points) on 4 vCPUs.", "Our DFT code, r²SCAN single point with band energies, 4 runs (8 atoms, 150 k-points): from 5 s (bands at 4 k-points) to 11 s (bands at 244 k-points) on 4 vCPUs, summing to 31 s.", "Our DFT code, HSE06 single point with band energies (8 atoms, 120 k-points, bands at 2 k-points): 48 s on 16 vCPUs (AMD EPYC).", "Our DFT code, r²SCAN DFPT permittivity and Born charges with their ground state (8 atoms, 70 k-points): 3.3 min on 4 vCPUs (Intel Xeon 6975P-C).", "Our DFT code, r²SCAN DFPT Γ-point phonons with their ground state (8 atoms, 70 k-points): 9.9 min on 4 vCPUs (Intel Xeon 6975P-C).", "pydefect, finite-size charge corrections, 11 runs: 2 to 3 s each on 4 vCPUs (AMD EPYC), summing to 29 s.", "Its runs, timed or not, include those on the perfect crystal, and any on an element, but not those behind its hull of competing phases."]}}